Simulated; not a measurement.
{"formula": "Pd4SnTe5", "space_group": "C2/m", "property": "Bader charges", "method": {"name": "r²SCAN+rVV10, with Bader's analysis of the density", "program": "our DFT code", "known_error": "In our tests on over 100 crystals, our DFT code's and VASP's mean charges of an element differed by 0.01 e in the median, and by about 0.3 e at most, in perchlorates, where our DFT code's match a calculation with all the electrons."}, "notes": ["Sites are numbered by element in the order of the structure's list, and are given only where an element's atoms differ by 0.05 e or more.", "A Bader charge is not an oxidation state: in a salt it's usually smaller, and in an alloy it also counts how the atoms share the space.", "Our own script averages the atoms' charges, and gives any maximum of the density on a bond between two like atoms of a non-metal or metalloid to those atoms.", "Electrons between the atoms, as in an electride, count as an atom's unless the density has a maximum there.", "The values leave out spin–orbit coupling."], "structure": {"cell": {"a": 17.206, "b": 3.996, "c": 7.462, "beta": 103.93}, "sites": [["Pd", "4i", 0.1642, 0, 0.0961], ["Pd", "4i", 0.4957, 0, 0.753], ["Sn", "2a", 0, 0, 0], ["Te", "2c", 0, 0, 0.5], ["Te", "4i", 0.3364, 0, 0.6703], ["Te", "4i", 0.3433, 0, 0.1436]], "relaxed_in": "r²SCAN+rVV10", "starting_structure": "a calculated one from the Alexandria database"}, "values": {"mean_charges_e": {"Pd": -0.27, "Sn": 0.82, "Te": 0.05}, "charges_of_unlike_sites_e": {"Pd1": -0.24, "Pd2": -0.31, "Te1": -0.01, "Te2": 0.06, "Te3": 0.08}, "mean_basin_volumes_Å3": {"Pd": 18.8, "Sn": 18.6, "Te": 31.1}}, "ground_state": {"method": "r²SCAN+rVV10", "program": "our DFT code", "energy_above_hull_meV_per_atom": 100, "magnetic_order": "none"}, "run_times": {"this_property": ["Our DFT code, r²SCAN+rVV10 single point with Bader charges (10 atoms, 405 k-points): 17 s on 16 vCPUs (Intel Xeon)."]}}